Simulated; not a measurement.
{"formula": "Au2Zn8Ga", "space_group": "C2/m", "property": "plasma frequency and Fermi velocity", "method": {"name": "r²SCAN", "program": "The DFT code and BoltzTraP2 26.3.1", "known_error": "In our tests on 28 metals, its plasma frequencies missed the measured ones by 13% in the median and were mostly too high, most of all in the magnets Fe and FeSn, at 1.7 and 2.6 times the measured."}, "notes": ["BoltzTraP2 interpolated the bands from 7491 irreducible k-points. The sums over the Fermi surface are at 300 K, without spin–orbit coupling. The plasma frequency is Drude's, unscreened. All electrons are taken to have one mean free path λ, which isn't calculated. Correlations that make electrons heavier are left out."], "values": {"plasma_frequency_eV": 7.65, "rms_fermi_velocity_1e5_m_per_s": 11.3, "resistivity_times_mean_free_path_1e-16_ohm_m2": 9.93, "lowest_plasma_frequency_eV": 6.41, "highest_plasma_frequency_eV": 8.25, "resistivity_times_mean_free_path_along_best_axis_1e-16_ohm_m2": 8.74, "resistivity_times_mean_free_path_along_worst_axis_1e-16_ohm_m2": 13.5}, "structure": {"cell": {"a": 13.63, "b": 3.838, "c": 6.542, "beta": 100.54}, "sites": [["Au", "4i", 0.2747, 0, 0.3324], ["Zn", "4i", 0.0941, 0, 0.4752], ["Zn", "4i", 0.1785, 0, 0.9244], ["Zn", "4i", 0.3606, 0, 0.7853], ["Zn", "4i", 0.4615, 0, 0.2762], ["Ga", "2a", 0, 0, 0]], "relaxed_in": "r²SCAN", "starting_structure": "a calculated one from the Alexandria database"}, "ground_state": {"method": "r²SCAN", "program": "dft", "energy_above_hull_meV_per_atom": 65, "magnetic_order": "none"}, "notes_on_the_results": {"notes": ["The plasma frequency is 8.25 eV along b, 8.15 at 10° from the normal to the ab plane and 6.41 at 10° from a, with a root mean square of 7.65. On their own k-mesh, these sums have 0.27 states per eV and atom at the Fermi level.", "The resistivity times λ is 8.74 × 10⁻¹⁶ Ω m² at 9° from the normal to the ab plane, 8.78 along b and 13.5 at 9° from a, with a harmonic mean of 9.93."]}, "run_times": {"this_property": ["r²SCAN single point with band energies, 15 runs (11 atoms, 270 k-points): from 13 s (bands at 121 k-points) to 40 s (bands at 1,288 k-points) on 16 vCPUs (AMD EPYC), summing to 6.4 min.", "BoltzTraP2, band interpolation and Boltzmann transport, 4 runs (11 atoms, 6 bands): from 14 s (121 irreducible k-points) to 40 s (2,577 irreducible k-points) on 4 vCPUs (AMD EPYC), summing to 83 s.", "BoltzTraP2, band interpolation and Boltzmann transport (11 atoms, 6 bands, 7,491 irreducible k-points): 3.0 min on 32 vCPUs (AMD EPYC).", "Together these used 3.4 vCPU-hours."]}}